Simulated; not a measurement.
{"formula": "CuNi2Mn3(PO4)6", "space_group": "P1", "property": "Bader charges", "method": {"name": "r²SCAN+U (U = 3 eV on Cu, 2.4 eV on Ni and 1.7 eV on Mn), with Bader's analysis of the density", "program": "our DFT code", "known_error": "In our tests on over 100 crystals, our DFT code's and VASP's mean charges of an element differed by 0.01 e in the median, and by about 0.3 e at most, in perchlorates, where our DFT code's match a calculation with all the electrons."}, "notes": ["Sites are numbered by element in the order of the structure's list, and are given only where an element's atoms differ by 0.05 e or more.", "A Bader charge is not an oxidation state: in a salt it's usually smaller, and in an alloy it also counts how the atoms share the space.", "Our own script averages the atoms' charges, and gives any maximum of the density on a bond between two like atoms of a non-metal or metalloid to those atoms.", "The remaining notes are on the crystal's structure and ground state.", "In our tests on ten oxides and oxychlorides of divalent Cu, the gap in r²SCAN with a U missed measured ones by 0.4 eV on average, and was from 1.0 too narrow to 0.4 too wide.", "r²SCAN+U can choose the wrong magnetic order, or give one to a crystal that really has none.", "Where Cu is beyond divalent, the gap and the moments can be false: r²SCAN with a U gave both to LaCuO₃, whose films are paramagnetic metals (Wang et al., arXiv:2504.07369, 2025).", "With a U, an order of the d orbitals can distort a crystal far more than it really does."], "caution": "The crystal's structure or ground state is in some doubt; see the notes after the results.", "structure": {"cell": {"a": 8.243, "b": 8.268, "c": 8.321, "alpha": 60.92, "beta": 60.72, "gamma": 61.29}, "sites": [["Cu", "1a", 0, 0, 0], ["Ni", "1a", 0.1379, 0.1327, 0.1466], ["Ni", "1a", 0.639, 0.6346, 0.6442], ["Mn", "1a", 0.282, 0.2769, 0.2857], ["Mn", "1a", 0.4949, 0.4947, 0.506], ["Mn", "1a", 0.7808, 0.7781, 0.7887], ["P", "1a", 0.1022, 0.6727, 0.4028], ["P", "1a", 0.1845, 0.5936, 0.9013], ["P", "1a", 0.3919, 0.0961, 0.6849], ["P", "1a", 0.5997, 0.8892, 0.1863], ["P", "1a", 0.6763, 0.3918, 0.1094], ["P", "1a", 0.8913, 0.1832, 0.6015], ["O", "1a", 0.0132, 0.6356, 0.8449], ["O", "1a", 0.0639, 0.1829, 0.4033], ["O", "1a", 0.1104, 0.8657, 0.2437], ["O", "1a", 0.1346, 0.5111, 0.3388], ["O", "1a", 0.1739, 0.746, 0.954], ["O", "1a", 0.1894, 0.3916, 0.0685], ["O", "1a", 0.2252, 0.0974, 0.8787], ["O", "1a", 0.2444, 0.6067, 0.5057], ["O", "1a", 0.3351, 0.1277, 0.5199], ["O", "1a", 0.3917, 0.5545, 0.7388], ["O", "1a", 0.3998, 0.0584, 0.1935], ["O", "1a", 0.4822, 0.2458, 0.6315], ["O", "1a", 0.5198, 0.3239, 0.1338], ["O", "1a", 0.5529, 0.8898, 0.7079], ["O", "1a", 0.5589, 0.7311, 0.3938], ["O", "1a", 0.5988, 0.4895, 0.2585], ["O", "1a", 0.6321, 0.8307, 0.0214], ["O", "1a", 0.7004, 0.5511, 0.9015], ["O", "1a", 0.7342, 0.3899, 0.5551], ["O", "1a", 0.7633, 0.9381, 0.1625], ["O", "1a", 0.8316, 0.0136, 0.6435], ["O", "1a", 0.8692, 0.2335, 0.1192], ["O", "1a", 0.8921, 0.6958, 0.5621], ["O", "1a", 0.9386, 0.1743, 0.7561]], "relaxed_in": "r²SCAN+U (U = 3 eV on Cu, 2.4 eV on Ni and 1.7 eV on Mn)", "starting_structure": "a calculated one from the Materials Project"}, "values": {"mean_charges_e": {"Cu": 1.42, "Ni": 1.46, "Mn": 2.14, "P": 3.9, "O": -1.42}, "charges_of_unlike_sites_e": {"O1": -1.4, "O2": -1.39, "O3": -1.5, "O4": -1.41, "O5": -1.5, "O6": -1.39, "O7": -1.47, "O8": -1.41, "O9": -1.42, "O10": -1.39, "O11": -1.39, "O12": -1.42, "O13": -1.4, "O14": -1.39, "O15": -1.4, "O16": -1.42, "O17": -1.4, "O18": -1.38, "O19": -1.4, "O20": -1.49, "O21": -1.4, "O22": -1.5, "O23": -1.39, "O24": -1.51}, "mean_basin_volumes_Å3": {"Cu": 8.4, "Ni": 10.1, "Mn": 6.6, "P": 2.8, "O": 14.3}}, "ground_state": {"method": "r²SCAN+U", "program": "our DFT code", "energy_above_hull_meV_per_atom": 57, "magnetic_order": "ferrimagnetic", "kind_of_order_is_decided_in_this_method": false}, "notes_on_the_results": {"notes": ["The remaining notes are on the crystal's structure and ground state.", "The crystal's relaxation began in space group R3 with 36 atoms in the primitive cell, and didn't keep that symmetry.", "The magnetic order is undecided, since the lowest states are too close to rank with confidence.", "The gap depends on the order: in r²SCAN+U and on the same k-points, another state, with opposed spins and no net moment, has a gap that is 0.26 eV wider."]}, "run_times": {"this_property": ["Our DFT code, r²SCAN+U single point with Bader charges (36 atoms, 120 k-points, spin-polarised): 4.4 min on 16 vCPUs (AMD EPYC)."]}}